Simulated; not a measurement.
{"formula": "La3AlVSe7", "space_group": "P6_3", "property": "lattice thermal conductivity", "of": {"temperature_K": 600}, "method": {"name": "the phonons' Boltzmann equation with three-phonon, four-phonon and isotope scattering but none by spins, and wave-like tunnelling between branches, on forces from r²SCAN+rVV10", "program": "The DFT code, phono3py 4.13 and FourPhonon 1.3, with our own scripts for the force constants", "known_error": "In our test of r²SCAN near 300 K on 44 crystals that are bonded in three dimensions, it lay typically 13% above single crystals' measured values and 50% above polycrystals', and one in ten was off by a factor of 2. None of those was a metal or a magnet, or held hydrogen."}, "notes": ["The crystal is taken as perfectly ordered, and any mixing of its elements on one kind of site, as in a solid solution, would usually lower the conductivity, and greatly if their masses differ widely.", "The conductivity is a mean over directions, for the perfect lattice as it is at 0 K, whether or not that survives to this temperature.", "The force constants were fitted to the forces in 58 randomly displaced supercells, with Born charges found by perturbation theory with PBEsol+U, on the crystal as relaxed in that, with a U of 2.4 eV on V.", "The forces are those of the antiferromagnetic state that was calculated, at 0 K. Heat that the spins carry is left out, and so is their scattering of phonons. That scattering would lower the lattice's part, above all where the spins are disordered. In our test at 300 K, MnF₂, MnO and MnTe, and NiO and Fe₂O₃ with a U, came out at 0.7 to 1.4 times their measured conductivities, but Cr₂O₃ at 3.4 times.", "The strongest bonds set the cubic forces' share, which says little of a loosely held atom.", "The carriers' medians are weighted by the heat that each mode carries, and that of the free path needn't be the product of the other two. These medians follow whichever modes still carry the heat, so more scattering can raise them.", "Branches are counted from the lowest at each wavevector.", "The phonons' mesh has 225 wavevectors, and a listed mode's share of the heat is that of all its equivalent wavevectors together. The modes nearest Γ also stand for the longer waves that the mesh misses, so their shares, and those of the lowest frequencies, depend on the mesh.", "Tunnelling between branches is in the conductivity, and is left out of the shares of the heat and of the medians.", "An element's sites are numbered in the order in which the structure lists them.", "The heat capacity and the diffusivity too are the vibrations' alone.", "Wavevectors q are in the reciprocal axes of the conventional cell.", "The remaining notes are on the crystal's structure and ground state.", "Without a U, the gap in r²SCAN+rVV10 of a compound with moments on an open d shell can be several times too narrow.", "r²SCAN+rVV10 can choose the wrong magnetic order, or give one to a crystal that really has none."], "values": {"conductivity_W_per_m_K": 0.8, "conductivity_by_axis_W_per_m_K": {"a": 0.68, "b": 0.68, "c": 1.0}, "isotopically_pure_conductivity_W_per_m_K": 0.8, "conductivity_in_100_nm_grains_W_per_m_K": 0.7, "conductivity_by_axis_within_one_100_nm_grain_W_per_m_K": {"a": 0.6, "b": 0.6, "c": 0.89}, "frequency_below_which_heat_is_carried_in_100_nm_grains_cm-1": {"50%": 37, "90%": 111}, "percent_of_heat_by_the_lowest_three_branches_in_100_nm_grains": 64, "lattice_thermal_diffusivity_mm2_per_s": 0.5, "isochoric_heat_capacity_MJ_per_m3_K": 1.6, "heat_carriers": {"median_free_path_nm": 14, "median_speed_km_per_s": 1.8, "median_lifetime_ps": 7.2, "percent_of_heat_capacity_that_carries_half_the_heat": 0.61}, "frequency_below_which_heat_is_carried_cm-1": {"50%": 32, "90%": 102}, "percent_of_heat_by_frequency_cm-1": {"0 to 20": 19, "20 to 40": 46, "40 to 60": 12, "60 to 80": 8, "80 to 100": 5, "100 to 120": 4, "120 to 140": 2, "over 140": 4}, "percent_of_heat_by_branch": {"1": 26, "2": 24, "3": 19, "4": 3, "5": 2, "6": 2, "7 to 72": 23}, "modes_that_carry_the_most_heat": [{"branch": 3, "at": "q = (1/5, 0, 1/9)", "equivalent_wavevectors": 12, "frequency_cm-1": 37, "speed_km_per_s": 3.2, "lifetime_ps": 7.2, "percent_of_heat": 7.1}, {"branch": 1, "at": "q = (1/5, 0, 0)", "equivalent_wavevectors": 6, "frequency_cm-1": 17, "speed_km_per_s": 2.1, "lifetime_ps": 19, "percent_of_heat": 5.4}, {"branch": 2, "at": "q = (1/5, 0, 0)", "equivalent_wavevectors": 6, "frequency_cm-1": 18, "speed_km_per_s": 2.4, "lifetime_ps": 15, "percent_of_heat": 5.2}, {"branch": 3, "at": "q = (1/5, 0, 0)", "equivalent_wavevectors": 6, "frequency_cm-1": 28, "speed_km_per_s": 3.1, "lifetime_ps": 8.7, "percent_of_heat": 5.1}, {"branch": 2, "at": "q = (1/5, 0, 1/9)", "equivalent_wavevectors": 12, "frequency_cm-1": 22, "speed_km_per_s": 2.2, "lifetime_ps": 11, "percent_of_heat": 5.0}, {"branch": 3, "at": "q = (0, 0, 1/9)", "equivalent_wavevectors": 2, "frequency_cm-1": 20, "speed_km_per_s": 3.5, "lifetime_ps": 24, "percent_of_heat": 4.6}, {"branch": 1, "at": "q = (1/5, 0, 1/9)", "equivalent_wavevectors": 12, "frequency_cm-1": 17, "speed_km_per_s": 1.8, "lifetime_ps": 14, "percent_of_heat": 4.5}, {"branch": 1, "at": "q = (1/5, 0, 2/9)", "equivalent_wavevectors": 12, "frequency_cm-1": 26, "speed_km_per_s": 2.2, "lifetime_ps": 9.0, "percent_of_heat": 3.2}], "heat_capacity_weighted_anharmonic_linewidth_percent_of_frequency": 3.0, "cubic_forces_at_classical_thermal_displacements_percent_of_harmonic": 25, "four_phonon_percent_of_heat_carrying_phonons_scattering": 8, "tunnelling_percent_of_conductivity": 27}, "structure": {"cell": {"a": 10.468, "c": 6.445}, "sites": [["La", "6c", 0.1544, 0.3759, 0], ["Al", "2b", "1/3", "2/3", 0.4177], ["V", "2a", 0, 0, 0.315], ["Se", "2b", "1/3", "2/3", 0.7826], ["Se", "6c", 0.098, 0.2341, 0.5666], ["Se", "6c", 0.0915, 0.5684, 0.2777]], "relaxed_in": "r²SCAN+rVV10", "starting_structure": "a guess, made by putting other elements into another crystal's structure, and relaxing or resizing it with learned potentials"}, "ground_state": {"method": "r²SCAN+rVV10", "program": "dft", "energy_above_hull_meV_per_atom": 0, "magnetic_order": "antiferromagnetic"}, "notes_on_the_results": {"notes": ["The conductivity would be 7% higher without four-phonon scattering, and unchanged in the relaxation-time approximation.", "Our own correction for the longest sound waves, which phono3py's mesh samples poorly, gives 12% of the conductivity.", "The grains' walls are taken to scatter every phonon. The conductivity in grains includes 0.22 W/(m K) of tunnelling, which was calculated again with the walls' scattering added to the modes' widths. The values by axis within one grain include tunnelling.", "Tunnelling isn't calculated again for the mean values without four-phonon scattering and with one isotope of each element, but is held at 0.22 W/(m K).", "By the fitted force constants, the lowest optical mode at Γ is 39 cm⁻¹, moving the atoms mostly perpendicular to c, with 67% of its kinetic energy on La and 32% on Se (16% on Se2 and 15% on Se3); and the lowest mode of the waves that double the cell, at M, is 33 cm⁻¹, moving the atoms mostly perpendicular to c, with 56% of its kinetic energy on La and 42% on Se (25% on Se3 and 12% on Se2). Under 40 cm⁻¹ the fit can be off by tens of cm⁻¹, and can hide a weak instability. A mode can be low because its atoms are heavy, so these shares needn't show which atom is held most loosely.", "A separate calculation of its harmonic spectrum, by frozen waves, found no imaginary mode at its own wavevectors."]}, "run_times": {"this_property": ["Drawing of randomly displaced supercells: 2 s on 4 vCPUs (AMD EPYC).", "r²SCAN+rVV10 single point, 62 runs (spin-polarised): from 29 s (72 atoms, 4 k-points) to 6.9 min (120 atoms, 12 k-points) on 16 vCPUs, summing to 87 min.", "PBEsol+U single point (24 atoms, 36 k-points, spin-polarised): 72 s on 4 vCPUs (AMD EPYC).", "PBEsol+U single point (24 atoms, 96 k-points, spin-polarised): 36 s on 16 vCPUs (AMD EPYC).", "PBEsol+U relaxation (24 atoms, 36 k-points, spin-polarised, 6 steps): 40 s on 16 vCPUs (AMD EPYC).", "PBEsol+U single point with band energies, 3 runs (24 atoms, 96 k-points, spin-polarised): from 58 s (bands at 32 k-points) to 2.0 min (bands at 84 k-points) on 16 vCPUs (AMD EPYC), summing to 4.9 min.", "PBEsol+U DFPT permittivity and Born charges with their ground state (24 atoms, 45 k-points, further k-points of its own for the field's response, spin-polarised): 3.4 min on 16 vCPUs (AMD EPYC).", "phono3py and FourPhonon, phonon Boltzmann transport with three-phonon scattering and randomly sampled four-phonon processes, after a fit of force constants to given forces (24 atoms, 225 three-phonon q-points): 3.6 min on 16 vCPUs (AMD EPYC).", "Together these used 27 vCPU-hours."]}}